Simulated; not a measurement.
{"formula": "BaMgS2", "space_group": "Pmmn", "property": "effective masses", "method": {"name": "r²SCAN+rVV10 without spin–orbit coupling or phonons, as the bare bands' conductivity masses, averaged over each edge's carriers at 300 K", "program": "The DFT code and BoltzTraP2 26.3.1", "known_error": "In our tests against HSE06 with spin–orbit coupling, r²SCAN's mean masses were 8% off for the electrons of 12 semiconductors and 13% off for the holes of nine, which were mostly too light."}, "notes": ["A carrier's mass is the harmonic mean over directions.", "The distance to the next band is the least at one k-point, among the states within 0.1 eV of the edge.", "The remaining notes are on the crystal's structure and ground state.", "The gap in r²SCAN+rVV10 is typically 20 to 30% too narrow, by our tests."], "values": {"electron_mass_mₑ": 0.49, "electron_masses_by_direction_mₑ": {"along a": 0.33, "along b": 0.51, "along c": 0.88}, "electron_density_of_states_mass_mₑ": 0.52, "effective_density_of_conduction_states_at_300_K_per_cm3": 9.5e+18, "conduction_bottom_at": "Γ", "distance_to_the_next_conduction_band_eV": 0.9, "hole_mass_mₑ": 0.84, "hole_masses_by_direction_mₑ": {"along b": 0.57, "along a": 1.0, "along c": 1.2}, "hole_density_of_states_mass_mₑ": 0.84, "effective_density_of_valence_states_at_300_K_per_cm3": 1.9e+19, "valence_top_at": "Γ", "distance_to_the_next_valence_band_eV": 0.03}, "structure": {"origin_choice": 2, "cell": {"a": 4.22, "b": 5.037, "c": 9.474}, "sites": [["Ba", "2a", 0.25, 0.25, 0.1738], ["Mg", "2a", 0.25, 0.25, 0.5869], ["S", "2a", 0.25, 0.25, 0.8474], ["S", "2b", 0.25, 0.75, 0.5609]], "relaxed_in": "r²SCAN+rVV10", "starting_structure": "a calculated one from the Open Quantum Materials Database"}, "ground_state": {"method": "r²SCAN+rVV10", "program": "dft", "energy_above_hull_meV_per_atom": 18, "magnetic_order": "none"}, "run_times": {"this_property": ["r²SCAN+rVV10 single point with band energies (8 atoms, 48 k-points, bands at 56 k-points): 10 s on 4 vCPUs (AMD EPYC).", "r²SCAN+rVV10 single point with band energies, 5 runs (8 atoms, 48 k-points): from 4 s to 9 s (both of those: bands at 320 k-points) on 16 vCPUs (AMD EPYC), summing to 33 s.", "BoltzTraP2, band interpolation and Boltzmann transport (8 atoms, 5 bands, 609 irreducible k-points): 22 s on 4 vCPUs (AMD EPYC).", "Together these used 11 vCPU-minutes."]}}